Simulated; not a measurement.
{"formula": "CuInAl4S8", "space_group": "R3m", "property": "orbital make-up of the electronic states", "method": {"name": "r²SCAN, with Löwdin's projections of the states", "program": "our DFT code", "known_error": "In our tests on 61 crystals, our DFT code and VASP agreed within 0.05 eV on a centre and 1 point on a share nine times in ten, but another choice of orbitals often changes a share by 10 to 60% of itself, and typically moves a centre by 0.1 eV, or by 0.3 for an early metal's d and 0.7 for a metal's p."}, "notes": ["Our DFT code projects the states on free atoms' orbitals, made orthogonal by Löwdin's method, and our own script averages over energy, so counts and shares are approximate.", "A shell's centre is the mean energy of the middle 80% of its filled states, over all its element's atoms, and its marks are the means around their 10% and 90% points. Its count includes its share of the bonds, so a formally empty shell has one too.", "The shares of the highest filled and the lowest empty state are means over any states that are degenerate with them. Those within 0.3 eV can differ, since a flatter band nearby can outweigh that state.", "The rest of the states lies in shells that aren't named, such as most elements' outer s, or in no orbital, as between the atoms. Most metals' empty p shells aren't projected on, so their neighbours' counts and shares take in part of that weight.", "These states are calculated without spin–orbit coupling, which would split In 5p.", "The remaining notes are on the crystal's structure and ground state.", "r²SCAN puts Cu's and Ag's filled d levels too high, so such a compound's gap is typically 0.6 to 1.1 eV too narrow, and can close."], "values": {"filled_shells": {"Cu 3d": {"electrons_per_atom": 9.8, "centre_eV": -1.26, "lower_mark_eV": -3.2, "upper_mark_eV": -0.2}, "In 5s": {"electrons_per_atom": 0.9, "centre_eV": -6.83, "lower_mark_eV": -14.0, "upper_mark_eV": -3.1}, "In 5p": {"electrons_per_atom": 1.6, "centre_eV": null, "lower_mark_eV": null, "upper_mark_eV": -2.1}, "Al 3p": {"electrons_per_atom": 1.6, "centre_eV": null, "lower_mark_eV": null, "upper_mark_eV": -2.5}, "S 3p": {"electrons_per_atom": 4.7, "centre_eV": -3.48, "lower_mark_eV": -6.3, "upper_mark_eV": -1.3}}, "shares_within_0.3_eV_of_the_valence_band_top_percent": {"Cu 3d": 49, "S 3p": 44, "Al 3p": 1, "the rest": 5}, "shares_within_0.3_eV_of_the_conduction_band_bottom_percent": {"In 5s": 27, "S 3p": 23, "Al 3p": 16, "Cu 3d": 5, "In 5p": 1, "the rest": 28}, "shares_of_the_highest_filled_state_percent": {"S 3p": 47, "Cu 3d": 46, "Al 3p": 2, "the rest": 5}, "shares_of_the_lowest_empty_state_percent": {"In 5s": 26, "S 3p": 23, "Al 3p": 15, "Cu 3d": 8, "In 5p": 1, "the rest": 27}}, "structure": {"cell": {"a": 7.128, "c": 17.661}, "sites": [["Cu", "3a", 0, 0, 0], ["In", "3a", 0, 0, 0.3699], ["Al", "3a", 0, 0, 0.7504], ["Al", "9b", 0.1571, 0.8429, 0.21], ["S", "3a", 0, 0, 0.1311], ["S", "3a", 0, 0, 0.6179], ["S", "9b", 0.1605, 0.8395, 0.4658], ["S", "9b", 0.1705, 0.8295, 0.9499]], "relaxed_in": "r²SCAN", "starting_structure": "a calculated one from the Materials Project"}, "ground_state": {"method": "r²SCAN", "program": "our DFT code", "energy_above_hull_meV_per_atom": 29, "magnetic_order": "none"}, "notes_on_the_results": {"notes": ["Part of In 5p lies far down, among the s bands, which pull its lower mark down to −14.0 eV, and can pull its centre too, which comes out at −7.00 eV, so neither is given as a value.", "Part of Al 3p lies far down, among the s bands, which pull its lower mark down to −14.0 eV, and can pull its centre too, which comes out at −7.32 eV, so neither is given as a value.", "Energies are from the valence-band top, and states are counted down to −12 eV, or −17 for In 5s, In 5p, Al 3p and S 3p. A shell may have gaps between its marks, so its centre is a mean and needn't be a level. Weight in a distant band can pull a mark far out, and the centre too."]}, "run_times": {"this_property": ["Our DFT code, r²SCAN single point with density of states (14 atoms, 5×5×5 k-mesh, 10×10×10 k-mesh for the density of states): 22 s on 16 vCPUs (AMD EPYC)."]}}